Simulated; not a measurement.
{"formula": "Ba2Ti3Ir4O18", "space_group": "P2_1/c", "property": "orbital make-up of the electronic states", "method": {"name": "r²SCAN, with Löwdin's projections of the states", "program": "our DFT code", "known_error": "In our tests on 61 crystals, our DFT code and VASP agreed within 0.05 eV on a centre and 1 point on a share nine times in ten, but another choice of orbitals often changes a share by 10 to 60% of itself, and typically moves a centre by 0.1 eV, or by 0.3 for an early metal's d and 0.7 for a metal's p."}, "notes": ["Our DFT code projects the states on free atoms' orbitals, made orthogonal by Löwdin's method, and our own script averages over energy, so counts and shares are approximate.", "A shell's centre is the mean energy of the middle 80% of its filled states, over all its element's atoms, and its marks are the means around their 10% and 90% points. Its count includes its share of the bonds, so a formally empty shell has one too.", "What a shell has below the lowest energy that is counted, as in the 2s bands of N, O and F, is left out, so its count can be short.", "Energies are from the valence-band top, and states are counted down to −12 eV, or −17 for Ba 5p. A shell may have gaps between its marks, so its centre is a mean and needn't be a level. Weight in a distant band can pull a mark far out, and the centre too.", "The shares of the highest filled and the lowest empty state are means over any states that are degenerate with them. Those within 0.3 eV can differ, since a flatter band nearby can outweigh that state.", "The rest of the states lies in shells that aren't named, such as most elements' outer s, or in no orbital, as between the atoms. Most metals' empty p shells aren't projected on, so their neighbours' counts and shares take in part of that weight.", "The empty d shell of Ba is projected on for the shares, and not for the counts.", "The d shell of Ba is wide enough to take in part of the neighbours' states, so its weight in the filled states can be too high.", "These states are calculated without spin–orbit coupling, which would split Ba 5p and Ir 5d.", "The remaining notes are on the crystal's structure and ground state.", "The magnetic orders were compared without spin–orbit coupling, which is strong on Ir, and can change which is lowest.", "r²SCAN can choose the wrong magnetic order, or give one to a crystal that really has none."], "caution": "The crystal's structure or ground state is in some doubt; see the notes after the results.", "structure": {"cell": {"a": 9.812, "b": 10.056, "c": 7.076, "beta": 110.68}, "sites": [["Ba", "4e", 0.196, 0.09, 0.6325], ["Ti", "2a", 0, 0, 0], ["Ti", "4e", 0.3862, 0.0115, 0.2662], ["Ir", "4e", 0.1146, 0.7491, 0.7308], ["Ir", "4e", 0.492, 0.7456, 0.4964], ["O", "4e", 0.0221, 0.5881, 0.2667], ["O", "4e", 0.0671, 0.165, 0.9136], ["O", "4e", 0.1054, 0.6652, 0.9771], ["O", "4e", 0.1944, 0.5682, 0.6687], ["O", "4e", 0.3029, 0.6915, 0.3602], ["O", "4e", 0.3236, 0.1736, 0.3604], ["O", "4e", 0.4025, 0.0879, 0.0441], ["O", "4e", 0.4177, 0.5782, 0.0506], ["O", "4e", 0.495, 0.6583, 0.7505]], "relaxed_in": "r²SCAN", "starting_structure": "a guess, made by putting other elements into another crystal's structure, and relaxing or resizing it with learned potentials"}, "values": {"filled_shells": {"Ba 5p": {"electrons_per_atom": 5.9, "centre_eV": -11.23, "lower_mark_eV": -11.4, "upper_mark_eV": -10.1}, "Ti 3d": {"electrons_per_atom": 1.9, "centre_eV": -4.2, "lower_mark_eV": -6.5, "upper_mark_eV": -1.6}, "Ir 5d": {"electrons_per_atom": 6.4, "centre_eV": -4.35, "lower_mark_eV": -7.6, "upper_mark_eV": -0.4}, "O 2p": {"electrons_per_atom": 4.9, "centre_eV": -3.86, "lower_mark_eV": -6.9, "upper_mark_eV": -1.4}}, "shares_within_0.3_eV_of_the_valence_band_top_percent": {"O 2p": 48, "Ir 5d": 46, "Ti 3d": 3, "Ba 5d": 1, "the rest": 2}, "shares_within_0.3_eV_of_the_conduction_band_bottom_percent": {"Ir 5d": 51, "O 2p": 43, "Ti 3d": 4, "Ba 5d": 1, "the rest": 2}, "shares_of_the_highest_filled_state_percent": {"O 2p": 49, "Ir 5d": 46, "Ti 3d": 2, "Ba 5d": 1, "the rest": 2}, "shares_of_the_lowest_empty_state_percent": {"Ir 5d": 50, "O 2p": 41, "Ti 3d": 6, "Ba 5d": 1, "the rest": 2}}, "ground_state": {"method": "r²SCAN", "program": "our DFT code", "energy_above_hull_meV_per_atom": 3, "magnetic_order": "antiferromagnetic"}, "notes_on_the_results": {"notes": ["The highest energy at which Ba 5p holds most of the states is −11.08 eV, and the next band begins 2.35 eV above that.", "The remaining notes are on the crystal's structure and ground state.", "The ground state's band edges weren't searched for again with spin–orbit coupling, so its gap with that may be too wide.", "Without a U, the gap in r²SCAN of a compound with moments on an open d shell can be several times too narrow.", "By the formula's charges, its Ir has four 5d electrons, and in an octahedron spin–orbit coupling usually leaves such an ion with no moment (J = 0). So the real crystal may well have no moments on Ir, and no order of them. In our tests K₂OsBr₆ and Ba₂YIrO₆ kept their moments even with the coupling, though both are really non-magnetic (Warzanowski et al., doi:10.1103/PhysRevB.108.125120, 2023; and Hammerath et al., arXiv:1707.06027, 2017)."]}, "run_times": {"this_property": ["Our DFT code, r²SCAN single point with density of states, 2 runs (108 atoms, 36 k-points, 144-point k-mesh for the density of states, spin-polarised): 28 to 37 min each on 16 vCPUs (AMD EPYC).", "Of these, the runs added for the analysis of the shells (methods run: r²SCAN) used 7.4 vCPU-hours.", "Of these, the runs added for the analysis of the band edges (methods run: r²SCAN) used 9.8 vCPU-hours.", "A calculation may also rest on runs that weren't added for it."]}}